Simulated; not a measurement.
{"formula": "K2PbPuSe4", "space_group": "P2/m", "property": "relaxed structure and formation energy", "method": {"name": "r²SCAN+rVV10", "program": "dft", "known_error": "On compounds of Pa to Cm in our tests, with or without rVV10, it missed over 50 measured formation enthalpies by 0.07 to 0.08 eV per atom and 147 volumes by 2.2% on average."}, "notes": ["A learned potential took the relaxation's first steps, and DFT finished it. No distortion of lower symmetry was looked for, except any that an order of spins or orbitals brings, so the crystal may be unstable against one.", "The values with spin–orbit coupling rest on a further run, with no atom moved and the spins started along c. All the others leave it out. With Pa to Cm we haven't tested the coupling's effect on the formation energy against measurement, and it can differ much between functionals and between programs.", "The hull is built from a list of measured and predicted phases of these elements, in the same method. Most of those were relaxed by a learned potential and then loosely by DFT, which in a few left the potential's cell as it was.", "In our tests the cohesive energies of Th to Cm missed by up to 1 eV per atom.", "Without spin–orbit coupling, which lowers free atoms of Tl, Pb, Bi and Po, the cohesive energy is too high.", "The density takes Pu's mass number as 244.", "A label such as K1 counts that element's sites, in the structure's order.", "The formation energy is relative to bcc K, fcc Pb, distorted δ-Pu (not its usual form, antiferromagnetic in r²SCAN+rVV10, unlike the real metal) and trigonal Se.", "Our list of phases has no other structure of this formula, so none was compared.", "A partly filled 5f shell has several states in r²SCAN, and a calculation can end in one that is up to 0.1 eV per atom above the lowest, with another gap and another ranking of the magnetic orders.", "The moments on plutonium are the spins alone, without the orbital moment, which opposes the spin and is usually as large or larger. The real moments on plutonium, and their order, may be quite different, or they may vanish. With five 5f electrons plutonium's real moment is about 1 μB at most, and with six it is zero, so a larger spin here doesn't mean a larger real moment.", "Plutonium has no stable isotope, so this crystal is radioactive.", "r²SCAN+rVV10 can choose the wrong magnetic order, or give one to a crystal that really has none."], "structure": {"cell": {"a": 7.517, "b": 4.31, "c": 7.866, "beta": 108.04}, "sites": [["K", "1a", 0, 0, 0], ["K", "1e", 0.5, 0.5, 0], ["Pb", "1f", 0, 0.5, 0.5], ["Pu", "1g", 0.5, 0, 0.5], ["Se", "2m", 0.2616, 0, 0.7127], ["Se", "2n", 0.2814, 0.5, 0.2932]], "relaxed_in": "r²SCAN+rVV10", "before_relaxation": {"source": "a calculated one from the Alexandria database", "space_group": "P2/m", "cell": {"a": 7.6, "b": 4.342, "c": 7.981, "beta": 107.93}, "sites": [["K", "1a", 0, 0, 0], ["K", "1e", 0.5, 0.5, 0], ["Pb", "1f", 0, 0.5, 0.5], ["Pu", "1g", 0.5, 0, 0.5], ["Se", "2m", 0.2617, 0, 0.7097], ["Se", "2n", 0.2837, 0.5, 0.2965]]}}, "values": {"formation_energy_eV_per_atom": -1.383, "energy_above_hull_meV_per_atom": 0, "cohesive_energy_eV_per_atom": 3.82, "band_gap_eV": 0.28, "gap_is_direct": false, "least_direct_gap_eV": 0.46, "density_g_per_cm3": 5.79, "volume_Å3_per_atom": 30.29, "magnetic_order": "antiferromagnetic", "kind_of_order_is_decided_in_this_method": true, "net_moment_μB_per_formula_unit": 0.0, "formation_energy_with_spin_orbit_eV_per_atom": -1.361, "band_gap_with_spin_orbit_eV": 0.27, "dimensions_of_bonding": 3, "is_polar": false, "nearest_neighbours_Å": {"Pu–Se": 2.8, "Pb–Se": 3.04, "K–Se": 3.22}, "neighbours": {"K1": "6 Se (4 at 3.38 and 2 at 3.42 Å) [KSe₆ octahedron, angles 79 to 101°]", "K2": "6 Se (2 at 3.22 and 4 at 3.23 Å) [KSe₆ octahedron, angles 78 to 102°]", "Pb": "6 Se (2 at 3.04 and 4 at 3.05 Å) [PbSe₆ octahedron, angles 82 to 98°]", "Pu": "6 Se (2 at 2.80 and 4 at 2.89 Å) [PuSe₆ octahedron, angles 83 to 97°]", "Se1": "1 Pu at 2.80 Å, 2 Pb at 3.05 Å and 3 K (2 at 3.23 and 1 at 3.42 Å)", "Se2": "2 Pu at 2.89 Å, 1 Pb at 3.04 Å and 3 K (1 at 3.22 and 2 at 3.38 Å)"}, "lowest_mixture_of_other_formulas": [{"formula": "K2PuSe3", "space_group": "C2/m", "share_of_atoms": 0.75, "formation_energy_eV_per_atom": -1.61, "structure_is_from": "Alexandria"}, {"formula": "PbSe", "space_group": "Fm-3m", "share_of_atoms": 0.25, "formation_energy_eV_per_atom": -0.669, "structure_is_from": "the Materials Project"}], "energy_above_that_mixture_meV_per_atom": -9}, "notes_on_the_results": {"notes": ["Through its 6 Se, Pb shares edges with 2 Pb and 4 Pu. Through its 6 Se, Pu shares edges with 4 Pb and 2 Pu. That count leaves out K.", "Its gap is called direct or indirect in the zone of the magnetic cell, which is twice as large as the crystal's primitive cell and folds its bands. r²SCAN puts the filled 5f levels of plutonium too high and the empty ones too low, so the real gap may be much wider than r²SCAN's.", "Spin–orbit coupling changes the gap by at most a third, and on average narrows the direct gaps by under a third of the least one, so the bands are taken not to be inverted by it.", "A run with spin–orbit coupling can settle in several states, so it was started both afresh and from the saved density of a run without the coupling. The start from the density gives the values with the coupling, since it ended 17 meV per Pu atom below the fresh start, which had a gap of 0.38 eV. These starts can't rule out a still lower state. Each run that read the density was on the DFT code, and its time includes a repeat of the run that saved it."]}, "run_times": {"relaxation_and_ground_state": ["The learned potential PET-OMat, first guess at the structure, which DFT may not use (8 atoms): 6 s on 4 vCPUs (AMD EPYC).", "r²SCAN+rVV10 single point, 8 runs (8 atoms, spin-polarised): from 64 s (48 k-points, light settings) to 99 s (36 k-points) on 4 vCPUs (Intel Xeon), summing to 10 min.", "r²SCAN+rVV10 single point, 14 runs (spin-polarised): from 26 s (16 atoms, 24 k-points, light settings) to 5.8 min (32 atoms, 40 k-points) on 16 vCPUs (Intel Xeon), summing to 21 min.", "r²SCAN+rVV10 relaxation (8 atoms, 80 k-points, spin-polarised, 5 steps): 72 s on 16 vCPUs (Intel Xeon).", "r²SCAN+rVV10 single point with band energies, 3 runs (16 atoms, spin-polarised): from 59 s (30 k-points, bands at 12 k-points) to 3.6 min (80 k-points, bands at 109 k-points) on 16 vCPUs (Intel Xeon), summing to 7.1 min.", "r²SCAN+rVV10+SOC single point with band energies, 2 runs (16 atoms, 30 k-points): 7.1 min (bands at 12 k-points) and 54 min (with a search for the band edges over many further k-points) on 16 vCPUs (Intel Xeon).", "r²SCAN+rVV10+SOC single point with band energies, 2 runs (16 atoms, 30 k-points): 25 min (bands at 12 k-points) and 2.6 h (with a search for the band edges over many further k-points) on 4 vCPUs (Intel Xeon).", "Together these used 37 vCPU-hours."]}}